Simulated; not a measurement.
{"material": "RuAl(110) on CdF₂(111) (fluorite structure)", "family": "metal films on ceramics with which they would react", "design": {"metal": "RuAl(110)", "substrate": "CdF2(111)"}, "interface": "RuAl(110) on CdF₂(111) (fluorite structure)", "metal_structure": "caesium chloride", "model": "A clean film on a clean face, at 0 K. It is strained to a common cell with at least six of its atoms to a layer, and never to a smaller one or a multiple of that, even where the two lattices match, so it usually meets the face at many different sites. The work of adhesion is the work to part them, or twice the metal's surface energy if that is less. The contact angle follows from it by the Young–Dupré equation.", "method": "r²SCAN+rVV10 with PAW at 450 eV, in the DFT code. The learned potential PET-MAD searched for the face's reconstruction and the film's placing, and DFT relaxed the lowest that it found, with the ceramic's lower half held and the film's outer layers rigid. There is no dipole correction. Each material's crystal and surface energy, and an insulator's band edges, were calculated once beforehand, and aren't among this design's timed runs.", "check_against_measurements": {"summary": "This method failed its check. On 45 pairs that would react, changes in the work of adhesion were 1.3 J/m² from those of liquid drops, mostly read at second hand, where 0.45 was allowed and predicting none gives 0.94. Under half of the large changes had the right sign. The drops' works were divided by 0.78, for temperature. A real drop lies on the products of its reaction, while this film lies on the unreacted crystal. The angle was not scored, and the height and any barrier are unchecked.", "properties": {}}, "warnings": ["A barrier below about 1 eV may be no barrier at all, since r²SCAN's Fermi level stops near its own conduction edge, which lies up to 0.8 eV below HSE06's.", "The film is perfectly ordered, and none of its elements is let gather at a face. Its contact angle is only formal."], "work_of_adhesion_J_per_m2": 0.97, "work_to_part_J_per_m2": 0.97, "work_to_part_before_sides_relax_J_per_m2": 1.86, "work_to_part_by_PET_MAD_J_per_m2": 0.95, "given_back_as_sides_relax_J_per_m2": {"film": 0.09, "ceramic": 0.8}, "contact_angle_degrees": 130, "metal_surface_energy_J_per_m2": 2.7, "ceramic_surface_energy_mean_of_both_faces_J_per_m2": 0.61, "first_layer_above_highest_ceramic_atom_angstrom": 1.56, "first_layer_to_nearest_ceramic_atom": {"Al–F": {"least_angstrom": 1.81, "mean_angstrom": 2.39, "film_atoms": 8, "film_atoms_near_the_least": 4, "near_means_within_angstrom": 0.35}, "Al–Cd": {"least_angstrom": 2.9, "mean_angstrom": 3.34, "film_atoms": 8, "film_atoms_near_the_least": 3, "near_means_within_angstrom": 0.35}, "Ru–F": {"least_angstrom": 2.29, "mean_angstrom": 2.58, "film_atoms": 8, "film_atoms_near_the_least": 5, "near_means_within_angstrom": 0.35}, "Ru–Cd": {"least_angstrom": 2.84, "mean_angstrom": 3.23, "film_atoms": 8, "film_atoms_near_the_least": 3, "near_means_within_angstrom": 0.35}}, "in_the_top_angstrom_of_a_cell_of_the_bare_face": "1 F and 1 Cd", "area_angstrom2": 99.7, "film_principal_strains": [0.0246, -0.0297], "angle_as_laid_between_film_shortest_in_plane_bond_and_face_shortest_repeat_degrees": 8.9, "k_mesh": [3, 3, 1], "electron_barrier_with_HSE06_edges_eV": 0.35, "ceramic_HSE06_gap_on_its_mesh_eV": 5.28, "barrier_range_over_the_middle_atoms_eV": 1.35, "barrier_definition": "The bulk's HSE06 conduction edge, lined up on the electrostatic potential at the slab's middle atoms, less the slab's r²SCAN+rVV10 Fermi level. The range is the span of those atoms' line-ups. That span is between single sites of a thin, relaxed slab, and isn't the mean's error. In 173 test designs the innermost atoms alone moved the mean by at most about 0.25 eV.", "bulk_HSE06_and_r2SCAN_edges_seconds_on_16_CPUs": 9, "crystals": ["CdF₂ is indexed in Fm-3m, with a = 5.364 Å, as DFT relaxed it. It started from the Crystallography Open Database's entry 9009006, which PET-MAD relaxed first.", "RuAl is indexed in Pm-3m, with a = 2.977 Å, as DFT relaxed it. It started from the Crystallography Open Database's entry 1527371, which PET-MAD relaxed first."], "structure_relaxed_by_PET_MAD": {"cell_angstrom": [[7.586, 6.57, 0.0], [-7.586, 6.57, 0.0], [0.0, 0.0, 27.428]], "elements": ["F", "F", "F", "F", "F", "F", "F", "F", "Cd", "Cd", "Cd", "Cd", "Cd", "Cd", "Cd", "Cd", "F", "F", "F", "F", "F", "F", "F", "F", "F", "F", "F", "F", "F", "F", "F", "F", "Cd", "Cd", "Cd", "Cd", "Cd", "Cd", "Cd", "Cd", "F", "F", "F", "F", "F", "F", "F", "F", "F", "F", "F", "F", "F", "F", "F", "F", "Cd", "Cd", "Cd", "Cd", "Cd", "Cd", "Cd", "Cd", "F", "F", "F", "F", "F", "F", "F", "F", "Al", "Al", "Al", "Al", "Al", "Al", "Al", "Al", "Ru", "Ru", "Ru", "Ru", "Ru", "Ru", "Ru", "Ru", "Al", "Al", "Al", "Al", "Al", "Al", "Al", "Al", "Ru", "Ru", "Ru", "Ru", "Ru", "Ru", "Ru", "Ru", "Al", "Al", "Al", "Al", "Al", "Al", "Al", "Al", "Ru", "Ru", "Ru", "Ru", "Ru", "Ru", "Ru", "Ru", "Al", "Al", "Al", "Al", "Al", "Al", "Al", "Al", "Ru", "Ru", "Ru", "Ru", "Ru", "Ru", "Ru", "Ru"], "positions_angstrom": [[-0.002, 8.758, 5.5], [-5.692, 5.473, 5.5], [1.894, 5.473, 5.5], [3.791, 8.758, 5.5], [-1.899, 5.473, 5.5], [-3.796, 8.758, 5.5], [5.688, 5.473, 5.5], [-0.002, 2.188, 5.5], [-1.899, 7.662, 6.283], [-0.002, 10.948, 6.283], [-0.002, 4.377, 6.283], [1.894, 7.662, 6.283], [-3.796, 4.377, 6.283], [-5.692, 7.662, 6.283], [3.791, 4.377, 6.283], [5.688, 7.662, 6.283], [-3.795, 6.568, 7.06], [-1.899, 9.853, 7.06], [-1.899, 3.282, 7.06], [-0.002, 6.568, 7.06], [1.894, 9.853, 7.06], [-0.002, 13.138, 7.06], [1.894, 3.282, 7.06], [3.791, 6.568, 7.06], [-1.897, 7.664, 8.609], [-0.001, 10.949, 8.609], [-0.001, 4.379, 8.609], [1.896, 7.664, 8.609], [-3.794, 4.379, 8.609], [-5.691, 7.664, 8.609], [3.792, 4.379, 8.609], [5.689, 7.664, 8.609], [-3.793, 6.57, 9.387], [-1.897, 9.855, 9.387], [-1.897, 3.285, 9.387], [-0.0, 6.57, 9.387], [1.897, 9.855, 9.387], [0.0, 0.0, 9.387], [1.897, 3.285, 9.387], [3.793, 6.57, 9.387], [0.031, 8.725, 10.184], [-5.632, 5.514, 10.294], [1.881, 5.509, 10.166], [3.801, 8.701, 10.161], [-1.871, 5.607, 10.384], [-3.904, 8.703, 10.302], [5.668, 5.532, 10.256], [0.018, 2.174, 10.188], [-3.75, 6.572, 12.152], [-1.947, 9.793, 11.663], [-1.96, 3.357, 11.735], [0.11, 6.546, 12.12], [1.996, 9.899, 11.783], [0.069, 13.025, 11.864], [1.86, 3.522, 11.984], [3.665, 6.46, 11.997], [0.037, 8.8, 12.366], [-5.682, 5.454, 12.892], [1.904, 5.518, 13.149], [3.838, 8.63, 12.344], [-1.851, 5.524, 12.779], [-3.86, 8.813, 12.56], [5.711, 5.457, 12.491], [0.004, 2.127, 12.365], [-1.652, 7.977, 13.704], [-0.264, 10.712, 13.439], [-0.4, 3.805, 13.767], [1.842, 8.324, 13.791], [-3.561, 3.402, 14.062], [-5.794, 7.912, 13.44], [4.176, 4.219, 13.651], [5.779, 7.701, 13.328], [-6.057, 15.136, 15.585], [0.617, 12.652, 15.701], [-2.256, 11.822, 15.752], [-3.189, 15.846, 15.698], [-4.135, 20.084, 15.678], [-0.357, 16.716, 15.58], [-8.876, 14.286, 15.536], [-5.115, 10.937, 15.723], [-6.978, 12.615, 15.65], [-7.925, 16.817, 15.626], [-3.178, 9.381, 15.596], [-4.194, 13.388, 15.656], [-5.019, 17.727, 15.552], [-1.345, 14.175, 15.557], [-2.255, 18.461, 15.673], [1.554, 15.1, 15.592], [-5.584, 13.052, 17.731], [-6.488, 17.178, 17.674], [-9.356, 16.341, 17.7], [-2.716, 13.875, 17.705], [-3.684, 17.983, 17.732], [0.108, 14.695, 17.671], [-0.826, 18.812, 17.737], [2.972, 15.518, 17.691], [-7.464, 14.718, 17.681], [-0.816, 12.239, 17.77], [-3.683, 11.408, 17.746], [-4.632, 15.513, 17.681], [-5.568, 19.638, 17.746], [-1.773, 16.339, 17.687], [-2.703, 20.471, 17.702], [1.046, 17.136, 17.725], [-6.044, 15.109, 19.823], [0.594, 12.645, 19.823], [-2.251, 11.824, 19.823], [-3.199, 15.93, 19.823], [-4.147, 20.036, 19.823], [-0.354, 16.751, 19.823], [-8.889, 14.287, 19.823], [-5.096, 11.002, 19.823], [-6.992, 12.645, 19.823], [-7.941, 16.751, 19.823], [-3.199, 9.36, 19.823], [-4.147, 13.466, 19.823], [-5.096, 17.572, 19.823], [-1.302, 14.287, 19.823], [-2.251, 18.394, 19.823], [1.542, 15.109, 19.823], [-5.57, 13.056, 21.928], [-6.518, 17.162, 21.928], [-9.363, 16.34, 21.928], [-2.725, 13.877, 21.928], [-3.673, 17.983, 21.928], [0.12, 14.698, 21.928], [-0.828, 18.804, 21.928], [2.965, 15.519, 21.928], [-7.466, 14.698, 21.928], [-0.828, 12.234, 21.928], [-3.673, 11.413, 21.928], [-4.622, 15.519, 21.928], [-5.57, 19.626, 21.928], [-1.777, 16.34, 21.928], [-2.725, 20.447, 21.928], [1.068, 17.162, 21.928]]}, "structure_relaxed_by_DFT": {"cell_angstrom": [[7.586, 6.57, 0.0], [-7.586, 6.57, 0.0], [0.0, 0.0, 27.428]], "elements": ["F", "F", "F", "F", "F", "F", "F", "F", "Cd", "Cd", "Cd", "Cd", "Cd", "Cd", "Cd", "Cd", "F", "F", "F", "F", "F", "F", "F", "F", "F", "F", "F", "F", "F", "F", "F", "F", "Cd", "Cd", "Cd", "Cd", "Cd", "Cd", "Cd", "Cd", "F", "F", "F", "F", "F", "F", "F", "F", "F", "F", "F", "F", "F", "F", "F", "F", "Cd", "Cd", "Cd", "Cd", "Cd", "Cd", "Cd", "Cd", "F", "F", "F", "F", "F", "F", "F", "F", "Al", "Al", "Al", "Al", "Al", "Al", "Al", "Al", "Ru", "Ru", "Ru", "Ru", "Ru", "Ru", "Ru", "Ru", "Al", "Al", "Al", "Al", "Al", "Al", "Al", "Al", "Ru", "Ru", "Ru", "Ru", "Ru", "Ru", "Ru", "Ru", "Al", "Al", "Al", "Al", "Al", "Al", "Al", "Al", "Ru", "Ru", "Ru", "Ru", "Ru", "Ru", "Ru", "Ru", "Al", "Al", "Al", "Al", "Al", "Al", "Al", "Al", "Ru", "Ru", "Ru", "Ru", "Ru", "Ru", "Ru", "Ru"], "positions_angstrom": [[-0.002, 8.758, 5.5], [-5.692, 5.473, 5.5], [1.894, 5.473, 5.5], [3.791, 8.758, 5.5], [-1.899, 5.473, 5.5], [-3.796, 8.758, 5.5], [5.688, 5.473, 5.5], [-0.002, 2.188, 5.5], [-1.899, 7.662, 6.283], [-0.002, 10.948, 6.283], [-0.002, 4.377, 6.283], [1.894, 7.662, 6.283], [-3.796, 4.377, 6.283], [-5.692, 7.662, 6.283], [3.791, 4.377, 6.283], [5.688, 7.662, 6.283], [-3.795, 6.568, 7.06], [-1.899, 9.853, 7.06], [-1.899, 3.282, 7.06], [-0.002, 6.568, 7.06], [1.894, 9.853, 7.06], [-0.002, 13.138, 7.06], [1.894, 3.282, 7.06], [3.791, 6.568, 7.06], [-1.897, 7.664, 8.609], [-0.001, 10.949, 8.609], [-0.001, 4.379, 8.609], [1.896, 7.664, 8.609], [-3.794, 4.379, 8.609], [-5.691, 7.664, 8.609], [3.792, 4.379, 8.609], [5.689, 7.664, 8.609], [-3.793, 6.57, 9.387], [-1.897, 9.855, 9.387], [-1.897, 3.285, 9.387], [0.0, 6.57, 9.387], [1.897, 9.855, 9.387], [0.0, 0.0, 9.387], [1.897, 3.285, 9.387], [3.793, 6.57, 9.387], [0.037, 8.738, 10.13], [-5.654, 5.511, 10.15], [1.89, 5.492, 10.067], [3.801, 8.705, 10.118], [-1.876, 5.561, 10.263], [-3.875, 8.705, 10.208], [5.67, 5.515, 10.214], [0.004, 2.166, 10.123], [-3.751, 6.511, 11.981], [-1.93, 9.753, 11.595], [-1.96, 3.351, 11.676], [0.112, 6.552, 11.909], [2.009, 9.944, 11.701], [0.077, 12.993, 11.77], [1.85, 3.464, 11.817], [3.657, 6.45, 11.851], [0.048, 8.776, 12.343], [-5.695, 5.432, 12.911], [1.899, 5.485, 13.068], [3.831, 8.618, 12.33], [-1.811, 5.516, 12.789], [-3.852, 8.726, 12.474], [5.672, 5.435, 12.495], [0.001, 2.079, 12.316], [-1.721, 7.985, 13.588], [-0.242, 10.733, 13.323], [-0.323, 3.75, 13.685], [1.875, 8.383, 13.686], [-3.46, 3.421, 14.016], [-5.774, 7.87, 13.339], [4.115, 4.108, 13.478], [5.773, 7.66, 13.196], [-6.074, 15.198, 15.485], [0.625, 12.663, 15.66], [-2.288, 11.868, 15.718], [-3.207, 15.796, 15.635], [-4.14, 20.155, 15.648], [-0.389, 16.751, 15.506], [-8.884, 14.328, 15.424], [-5.161, 10.934, 15.692], [-6.99, 12.647, 15.558], [-7.95, 16.858, 15.562], [-3.192, 9.44, 15.556], [-4.266, 13.367, 15.607], [-4.98, 17.764, 15.537], [-1.34, 14.188, 15.517], [-2.281, 18.502, 15.648], [1.522, 15.107, 15.537], [-5.619, 13.072, 17.709], [-6.51, 17.211, 17.64], [-9.373, 16.376, 17.668], [-2.737, 13.899, 17.672], [-3.706, 18.018, 17.743], [0.081, 14.72, 17.638], [-0.825, 18.855, 17.712], [2.95, 15.551, 17.662], [-7.485, 14.753, 17.61], [-0.834, 12.263, 17.72], [-3.708, 11.435, 17.71], [-4.657, 15.534, 17.619], [-5.576, 19.682, 17.699], [-1.799, 16.386, 17.619], [-2.71, 20.51, 17.648], [1.017, 17.15, 17.681], [-6.062, 15.139, 19.768], [0.576, 12.676, 19.768], [-2.269, 11.854, 19.768], [-3.218, 15.96, 19.768], [-4.166, 20.067, 19.768], [-0.373, 16.782, 19.768], [-8.907, 14.318, 19.768], [-5.114, 11.033, 19.768], [-7.011, 12.676, 19.769], [-7.959, 16.782, 19.769], [-3.218, 9.39, 19.769], [-4.166, 13.497, 19.769], [-5.114, 17.603, 19.769], [-1.321, 14.318, 19.769], [-2.269, 18.424, 19.769], [1.524, 15.139, 19.769], [-5.588, 13.086, 21.874], [-6.537, 17.192, 21.874], [-9.382, 16.371, 21.874], [-2.743, 13.907, 21.874], [-3.692, 18.014, 21.874], [0.102, 14.729, 21.874], [-0.847, 18.835, 21.874], [2.946, 15.55, 21.874], [-7.485, 14.729, 21.874], [-0.847, 12.265, 21.874], [-3.692, 11.444, 21.874], [-4.64, 15.55, 21.874], [-5.588, 19.656, 21.874], [-1.795, 16.371, 21.874], [-2.743, 20.477, 21.874], [1.05, 17.192, 21.874]]}, "notes_on_the_results": {"warnings": ["The ceramic's top, from which the height is taken, is at its highest F, and 0.74 Å above the bare face's. Of the atoms in its outer 1 Å, 5 of 8 F have risen by 0.20 to 0.74 Å, 3 of 8 Cd have risen by 0.30 to 0.58 Å and 3 of 8 Cd have sunk by 0.15 to 0.17 Å. The rest have kept their heights within 0.1 Å.", "By PET-MAD's energies of known phases, these two would react, by 0.42 eV an atom. This is their contact before any new phase has grown."]}, "run_times": ["search of a film's placings with PET-MAD (136 atoms): 140 s on 16 vCPUs (AMD EPYC).", "r²SCAN+rVV10 relaxation of a slab, 5 runs (64 to 136 atoms): 48 to 1,037 s each on 16 vCPUs (AMD EPYC, Intel Xeon).", "r²SCAN+rVV10 levels of a slab (136 atoms): 106 s on 16 vCPUs (Intel Xeon)."]}